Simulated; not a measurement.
{"step": "CH3CH(CH2)CH3* → CH3C(CH2)CH3* + H*", "abbreviations": {"CH3CH(CH2)CH3": "isobutyl, C4H9"}, "face": "D0₂₃-ZrAl₃(110)", "about": "Part of a network of reactions for the thermal atomic layer deposition of ZrAl3 on itself. The slab was cut from the crystal at rev-vdW-DF2's lattice (a = 4.007, c = 17.296 Å), and is 8.6 Å thick, with its lowest 57% of atoms held and Al outermost. In rev-vdW-DF2 it had the lowest surface energy of 26 endings of 5 low-index faces that aren't polar, each in its smallest cell, at chemical potentials midway between those of the film's equilibria with its two neighbouring solids. In rev-vdW-DF2's tests of this slab with Cl, CO and an adatom, a finer k-mesh than the energies' moved an energy of adsorption by up to 0.03 eV (1.9%), a wider cell (where the site was the same) by 0.01 eV (0.7%), and more held layers by 0.05 eV (3.6%), where the percentages are of those energies' mean size. The film is taken to be this form of the crystal, though it may grow in another, or be amorphous.", "method": "Plane-wave PAW DFT in our DFT code. rev-vdW-DF2 made the structures and vibrations, from starts that learned potentials proposed, and r²SCAN+rVV10, optB88-vdW and RPBE are single points on those structures. optB88-vdW is close kin to rev-vdW-DF2, so their agreement shows little, and RPBE has no dispersion, so it binds large fragments too weakly. A star marks what is adsorbed. Each fragment is alone in its cell on a clean face, where a film that grows is crowded and rough. Energies are electronic, with no zero-point energy unless they say so. The slab is Al66Zr18, with its lowest 48 atoms held, in a cell of 1.47 nm² by 27.5 Å, with a dipole correction. Its k-mesh is 2×2 shifted for structures and 3×3 shifted for energies, which are extrapolated from a Gaussian smearing of 0.2 eV. Each energy had a search for lower electronic states. rev-vdW-DF2's also tested for a magnet, and the other methods have spin only where it found one. Wavenumbers are with the slab held still, so by the reduced mass the stretch of a bond to one of its atoms is too low, by up to about half where that atom is much the lighter. Reactants and products are each at their lowest found, and apart, from runs that aren't among those timed here. Atoms count as bonded within 1.22 times the sum of their covalent radii plus 0.1 Å, and hollows of different stacking aren't told apart.", "search": "The learned potential PET-MAD began 18 scans and 40 guesses with the bonds half made, and refined the lowest, which it also tried at 24 other places. Another learned potential climbed from 32 copies of the lowest tops. DFT tried 3 of the lowest paths, and a lower one may exist. Moves between sites and conformers are taken to be faster than the step. One calculator jumped between all these structures, which is the likely cause of any warning on its trajectory's energy.", "known_errors": ["Against 15 barriers of small molecules on Ru, Rh, Ir and NiAl, derived from measurements (three are those of functionals that match molecular beams, one of them RPBE), the mean absolute error was 0.41 eV (46% of the mean size) in rev-vdW-DF2, 0.50 (55%) in r²SCAN+rVV10, 0.35 (39%) in optB88-vdW and 0.16 (18%) in RPBE. On average rev-vdW-DF2 put the 7 from the gas 0.56 eV (77%) too low, the 5 splittings on the surface 0.29 eV (31%) too low and the 3 recombinations 0.28 eV (22%) too high. In rev-vdW-DF2, 29 differences between them of over 0.2 eV (0.87 on average) were 58% off, and 86% had the right sign. So rev-vdW-DF2 missed our pass mark (0.2 eV and 25%, with differences under 50% off and 85% right in sign). RPBE met it. Trends between faces are barely tested. No measured case had a halogen, a precursor or a large ligand, or was on Mo or a silicide.", "A random 162 steps were searched again on PET-MAD alone, about three times as hard and from another seed. In rev-vdW-DF2 its top was over 0.1 eV lower (about 14% of a typical barrier) in 24, and that much higher in 11. Only 10 of the lower ones were converged saddles that lead to the products, and those were at most 0.5 eV lower.", "As a test of the program alone, VASP made r²SCAN+rVV10 single points on the same structures for 1099 steps of smaller fragments without spin. Its barriers differed from our DFT code's by a mean 0.004 eV (0.6% of their mean size), and by at most 0.03."], "outcome": "The top is a saddle that was converged on DFT's forces, with a negative curvature along its mode. DFT relaxations from its two sides gave the structures before and after it. Those could stop at 0.05 eV/Å, so either may be a shelf and no true minimum.", "top_above_the_reactants_eV": {"rev-vdW-DF2": 0.92, "r²SCAN+rVV10": 0.95, "optB88-vdW": 0.98, "RPBE": 1.18, "range": "0.26 eV, 26% of their mean size (0.06 eV without RPBE)"}, "reaction_energy_eV": {"rev-vdW-DF2": 0.12, "r²SCAN+rVV10": 0.18, "optB88-vdW": 0.1, "RPBE": 0.35, "range": "0.25 eV, 133% of their mean size (0.08 eV without RPBE)", "signs": "agree"}, "rates": {"about": "By transition-state theory, at kT/h over the highest in free energy of the top and the two sides, with no tunnelling, diffusion or count of equivalent paths. Where two fragments meet, a constant is per site, and is to be multiplied by both coverages. The adsorbate's atoms vibrate harmonically on a rigid slab, with imaginary modes and those under 50 cm⁻¹ raised to that, which understates the entropy of what is loosely bound.", "°C": [200, 300, 400], "forward": {"rev-vdW-DF2_zero_point_change_to_the_top_eV": -0.17, "rev-vdW-DF2_prefactor_over_the_top_at_300_°C_per_s": "2.4e+12", "log10_rate_constant_per_s": {"rev-vdW-DF2": [4.3, 5.8, 6.8], "r²SCAN+rVV10": [4.0, 5.5, 6.6], "optB88-vdW": [3.6, 5.2, 6.3], "RPBE": [1.6, 3.5, 4.9], "range": [2.7, 2.3, 1.9], "range_without_RPBE": [0.7, 0.6, 0.5]}}, "backward": {"rev-vdW-DF2_zero_point_change_to_the_top_eV": -0.02, "rev-vdW-DF2_prefactor_over_the_top_at_300_°C_per_s": "2.4e+13", "log10_rate_constant_per_s": {"rev-vdW-DF2": [5.0, 6.5, 7.6], "r²SCAN+rVV10": [5.2, 6.7, 7.8], "optB88-vdW": [4.1, 5.8, 6.9], "RPBE": [4.6, 6.2, 7.3], "range": [1.1, 0.9, 0.9], "range_without_RPBE": [1.1, 0.9, 0.9]}}}, "in_rev-vdW-DF2": {"apart": {"CH3CH(CH2)CH3*": "C to 1 Al", "CH3C(CH2)CH3*": "C to 1 Al (×2)", "H*": "H to 2 Al"}, "along_the_path": {"before": {"eV_against_the_top_on_the_structures_mesh": -0.84, "parting_C4–H5_Å": 1.11, "bonded": "C to 1 Al"}, "top": {"eV_against_the_top_on_the_structures_mesh": 0.0, "parting_C4–H5_Å": 1.64, "bonded": "C to 1 Al; H to 1 Al and 1 Zr"}, "after": {"eV_against_the_top_on_the_structures_mesh": -0.46, "parting_C4–H5_Å": 2.79, "bonded": "C to 1 Al; H to 2 Al and 1 Zr"}}, "at_the_top": {"bonds_to_the_slab_Å": {"C1–Al(s)": [2.11], "H5–Al(s)": [1.95], "H5–Zr(s)": [2.24]}, "own_bonds_Å": {"C1–C4": 1.44, "C4–C6": 1.5, "C4–C10": 1.5}, "bader_charge_e": -0.86, "bader_charges_e": {"C1": -0.49, "C4": -0.02, "C6": 0.02, "C10": 0.02}, "work_function_eV": {"clean": 4.21, "with_it": 3.75}, "d_band_centre_of_the_bonded_atoms_when_clean_eV": 1.24, "largest_move_of_a_slab_atom_Å": 0.2, "wavenumbers_cm-1": "818i 52 76 89 167 177 239 249 375 385 398 541 675 711 813 865 911 949 995 1001 1086 1122 1261 1302 1339 1350 1404 1410 1414 1427 1444 2878 2905 2940 2962 2984 2992 3008 3085", "structure_Å": "C1 0.00 0.00 2.28; H2 -1.03 0.16 2.62; H3 0.70 0.78 2.59; C4 0.49 -1.35 2.30; H5 0.47 -1.83 0.73; C6 1.96 -1.56 2.57; H7 2.14 -1.43 3.65; H8 2.58 -0.83 2.04; H9 2.28 -2.58 2.29; C10 -0.43 -2.43 2.79; H11 -0.47 -2.39 3.89; H12 -1.46 -2.29 2.43; H13 -0.09 -3.44 2.48; Al(s) 0.00 -0.02 0.17; Zr(s) 0.52 -2.51 -1.41"}}, "run_times": ["a search for a fragment's poses with the learned potential PET-MAD (97 atoms): 483 s on 16 vCPUs (AMD EPYC).", "a search for a step's saddles with the learned potential PET-MAD (97 atoms): 1,930 s on 16 vCPUs (AMD EPYC).", "rev-vdW-DF2 search for a saddle and its ends in our DFT code, with the learned potential PET-MAD choosing the steps, 2 runs (97 atoms): 976 to 1,142 s each on 16 vCPUs (Intel Xeon).", "rev-vdW-DF2 relaxation of a slab in our DFT code (84 atoms): 34 s on 16 vCPUs (Intel Xeon).", "rev-vdW-DF2 single point on a slab in our DFT code, with a search for lower electronic states, 3 runs (84 to 97 atoms): 20 to 601 s each on 16 vCPUs (AMD EPYC, Intel Xeon).", "r²SCAN+rVV10 single point on a slab in our DFT code, with a search for lower electronic states, 2 runs (84 to 97 atoms): 112 to 1,086 s each on 16 vCPUs (AMD EPYC, Intel Xeon).", "optB88-vdW single point on a slab in our DFT code, with a search for lower electronic states, 2 runs (84 to 97 atoms): 69 to 71 s each on 16 vCPUs (AMD EPYC).", "RPBE single point on a slab in our DFT code, with a search for lower electronic states, 2 runs (84 to 97 atoms): 30 to 87 s each on 16 vCPUs (AMD EPYC, Intel Xeon).", "searches for saddles and their ends with a learned potential, and not DFT (97 atoms): 7 s on one shared H100.", "rev-vdW-DF2 force constants of an adsorbate by finite differences in our DFT code, 3 runs (97 atoms): 386 to 680 s each on 16 vCPUs (AMD EPYC, Intel Xeon)."]}